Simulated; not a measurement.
{"material": "amorphous Si₂N₂O", "defect": "C in place of O", "method": "These results are calculated by density functional theory, in the hybrid HSE06 unless a key names another functional. The film is modelled by 6 periodic cells, with no surface, which were chosen from 32 for a low energy, a wide gap and few dangling bonds. First the learned potential PET-MAD-S 1.6 quenched 1 from the melt at about 60 K/ps, with springs to keep hot anions from pairing; learned NEP potentials quenched 5 from the melt at about 4 K/ps and a chosen density, with springs against gas molecules, and the learned PET-MAD-S 1.6 annealed those. r²SCAN then aged each by keeping whichever of over 100 local disturbances lowered it, and r²SCAN+rVV10 relaxed it to zero stress. Plain r²SCAN then relaxed its atoms once more. Each site is a random O atom of a cell. The film only relaxes about the defect, and isn't melted or annealed with it, so an impurity that was there during growth may be bonded otherwise. Our plane-wave PAW DFT code relaxed each charge at fixed volume and spin, first in r²SCAN (500 eV) from distorted starts and from the neighbouring charges' structures, and then in HSE06 (450 eV) from the best of those, at the k-point (¼, ¼, ¼), with Γ too for the band edges. Spin–orbit coupling and zero-point motion are left out. Charged cells have Kumagai and Oba's correction, and vertical levels that of Gake et al., both in our own code, with the film's dielectric constants from perturbation theory in r²SCAN, at Γ in one to three of its cells.", "known_error": "In our tests, mostly on vacancies, H and main-group guests in oxides and nitrides, a site's thermodynamic level in HSE06 moved by 0.05 eV in VASP at the same structures (root mean square), by 0.2 in a cell four times as large, and by 0.2 with 60% more starts, which moved a mean of six sites by 0.1. Most hardly moved, and a few by 1 eV or more. Those starts moved HSE06's vertical levels by 0.4 eV, and formation energies in both HSE06 and r²SCAN by 0.2, apart from two sites in Si₃N₄. Where we compared them, HSE06's gaps of such cells lay from about 1.5 eV under measured ones (SiO₂ and AlN) to about 1 over (Nb₂O₅), so whether a level near an edge is in a real film's gap isn't settled.", "check_against_measurements": "We found no measured level of an identified defect in an amorphous nitride. In HSE06, eleven vertical levels in amorphous oxides were 0.9 eV from measured absorption, photoemission and detrapping energies (root mean square), which misses our bar of 0.6, though an absorption also has the attraction that these leave out. The error in a change was 1.2 eV, against 2.1 for predicting none. HSE06's thermodynamic levels in two silicate glasses failed against redox potentials in melts: under 80% of pairs were in order, and changes were worse than predicting none. A melt compensates each charge and these cells don't, and the errors follow the defect's charge, by about 1 eV for each unit.", "definitions": "A level is the Fermi level at which two relaxed charges are equal in energy, whatever barrier lies between them. A vertical level keeps the atoms of its first charge, and has no attraction between electron and hole. Each method's edges are its own highest filled and lowest empty levels of the same cell with nothing added. They can be tail states, and they and the film's own traps can lie on the miscoordinated atoms that a fast quench leaves. U is the level at which a charge gains an electron less that at which it loses one. It is given only at sites where every carrier is on or beside the defect, so its mean needn't be the difference of the mean levels. A carrier counts as spread if under about half of it lies in a sphere of 15 atoms' volume. So small a cell can't hold a shallow, hydrogen-like state. A state with no unpaired electron is spin-restricted. Each method has its own state of each charge, which is the lowest that it found, except that one with a spread carrier has to be 0.7 eV lower to count, and one with a carrier trapped elsewhere 0.5 eV. Charges that weren't tried can be lower, as the film itself can trap further carriers. A bond is any contact within 0.45 Å of the covalent radii's sum that no third atom bridges at over 80°. Formation energies have the Fermi level at the method's own valence edge, and exchange atoms with graphite and O₂ molecules. They leave out what the glass itself gained, where undoing the defect shows a gain. An atom's spin or share is that in its Voronoi cell.", "charges_tried": ["+2", "+1", "0", "−1", "−2"], "site": "1 of 6", "place_angstrom": [7.38, 7.38, 8.23], "bonds_of_the_O_that_was_there_in_r2scan": "Si at 1.63, Si at 1.63 Å", "the_host_cells_atoms_by_number_of_bonds_in_r2scan": {"N": {"3": 44}, "O": {"2": 22}, "Si": {"4": 44}}, "structure_before_relaxing_made_from_the_r2scan_host": {"lattice_angstrom": [[11.022, -0.137, 0.061], [-0.137, 10.921, 0.035], [0.061, 0.035, 10.791]], "positions_angstrom": {"N1": [3.45, 0.89, 3.95], "N2": [7.99, 3.3, 9.17], "N3": [1.53, 9.65, 4.34], "N4": [6.12, 5.06, 7.89], "N5": [3.49, 0.44, 9.02], "N6": [10.26, 2.83, 3.14], "N7": [5.55, 7.4, 6.23], "N8": [6.37, 1.04, 4.39], "N9": [5.03, 4.61, 10.49], "N10": [3.64, 9.05, 10.58], "N11": [4.93, 0.68, 6.58], "N12": [4.88, 2.7, 8.5], "N13": [4.54, 2.79, 2.05], "N14": [6.62, 2.12, 0.44], "N15": [1.38, 8.79, 1.58], "N16": [0.16, 9.2, 6.72], "N17": [6.08, 4.74, 2.17], "N18": [4.64, 6.94, 9.14], "N19": [0.5, 1.02, 10.42], "N20": [4.67, 9.4, 4.94], "N21": [1.73, 7.89, 9.53], "N22": [10.86, 1.03, 7.78], "N23": [0.22, 6.28, 5.93], "N24": [6.95, 2.76, 6.6], "N25": [2.53, 2.38, 7.16], "N26": [7.3, 9.43, 4.46], "N27": [10.36, 9.59, 9.31], "N28": [8.84, 5.11, 7.34], "N29": [10.56, 7.89, 3.03], "N30": [3.05, 0.75, 0.91], "N31": [2.53, 7.8, 6.18], "N32": [8.3, 6.75, 2.13], "N33": [10.37, 7.36, 0.24], "N34": [9.1, 0.98, 10.05], "N35": [9.21, 7.87, 5.26], "N36": [0.75, 1.43, 5.12], "N37": [8.6, 5.72, 10.04], "N38": [2.05, 6.96, 3.7], "N39": [0.64, 3.85, 7.04], "N40": [9.26, 0.19, 4.24], "N41": [9.79, 4.44, 0.94], "N42": [3.1, 6.57, 0.95], "N43": [4.09, 9.12, 7.78], "N44": [10.11, 7.2, 8.21], "O45": [8.88, 10.09, 6.84], "O46": [9.87, 9.85, 1.2], "O47": [10.54, 3.34, 9.5], "O48": [2.37, 10.61, 6.56], "O49": [6.84, 0.93, 8.58], "O50": [6.06, 7.17, 3.55], "O51": [3.49, 4.93, 3.18], "O52": [5.25, 3.57, 4.64], "O53": [3.29, 4.76, 8.22], "O54": [2.64, 5.07, 5.75], "O55": [0.96, 5.16, 2.22], "O56": [7.74, 3.3, 3.99], "O57": [2.48, 2.73, 9.91], "O58": [1.22, 2.88, 1.32], "O59": [0.76, 0.7, 2.84], "O60": [7.61, 0.08, 2.02], "O61": [5.17, 0.2, 2.26], "O62": [9.73, 3.52, 5.61], "O63": [5.55, 10.76, 10.72], "O64": [5.86, 6.99, 0.84], "O65": [9.43, 5.41, 3.97], "Si66": [5.92, 6.76, 7.84], "Si67": [9.25, 3.81, 4.11], "Si68": [10.39, 4.69, 6.56], "Si69": [5.65, 3.52, 0.91], "Si70": [5.9, 1.73, 7.52], "Si71": [6.59, 2.67, 4.93], "Si72": [6.59, 6.4, 2.18], "Si73": [6.31, 0.56, 1.16], "Si74": [4.82, 4.06, 3.15], "Si75": [1.79, 0.45, 4.12], "Si76": [10.37, 7.54, 6.53], "Si77": [-0.01, 8.1, 9.4], "Si78": [3.89, 10.71, 10.58], "Si79": [7.62, 0.06, 3.66], "Si80": [3.29, 2.1, 8.67], "Si81": [8.79, 9.6, 5.28], "Si82": [3.92, 1.23, 2.32], "Si83": [9.26, 6.14, 0.75], "Si84": [4.81, 4.37, 8.78], "Si85": [4.87, 0.24, 4.88], "Si86": [9.22, 4.12, 10.12], "Si87": [6.03, 8.3, 4.73], "Si88": [10.08, 10.69, 10.61], "Si89": [1.87, 6.44, 5.35], "Si90": [4.15, 8.36, 6.25], "Si91": [1.65, 9.28, 5.99], "Si92": [9.28, 7.0, 3.66], "Si93": [0.86, 2.12, 6.69], "Si94": [7.5, 4.04, 7.65], "Si95": [10.61, 1.26, 3.86], "Si96": [2.34, 4.12, 7.06], "Si97": [3.67, 10.72, 7.55], "Si98": [4.69, 6.29, 10.82], "Si99": [10.53, 1.73, 9.34], "Si100": [10.69, 8.48, 1.47], "Si101": [2.33, 8.04, 0.41], "Si102": [8.66, 6.42, 8.5], "Si103": [7.6, 1.76, 9.76], "Si104": [0.05, 3.86, 1.82], "Si105": [10.28, 10.24, 7.7], "Si106": [1.23, 8.39, 3.25], "Si107": [1.76, 1.75, 0.3], "Si108": [2.42, 5.86, 2.42], "Si109": [3.47, 8.23, 9.07], "C110": [7.38, 7.38, 8.23]}}, "gap_in_hse06_ev": 5.14, "gap_in_r2scan_ev": 4.16, "levels": [{"charges": "+2/+1", "above_valence_edge_in_hse06_ev": 1.49, "below_conduction_edge_in_hse06_ev": 3.64, "above_valence_edge_in_r2scan_ev": 0.8}, {"charges": "+1/0", "above_valence_edge_in_hse06_ev": 1.3, "below_conduction_edge_in_hse06_ev": 3.83, "above_valence_edge_in_r2scan_ev": 0.41}, {"charges": "0/−1", "above_valence_edge_in_hse06_ev": 2.74, "below_conduction_edge_in_hse06_ev": 2.39, "above_valence_edge_in_r2scan_ev": 2.06}, {"charges": "−1/−2", "above_valence_edge_in_hse06_ev": 3.88, "below_conduction_edge_in_hse06_ev": 1.25, "above_valence_edge_in_r2scan_ev": 3.32}, {"charges": "+2/0", "above_valence_edge_in_hse06_ev": 1.4, "below_conduction_edge_in_hse06_ev": 3.74, "above_valence_edge_in_r2scan_ev": 0.61}], "vertical_levels": [{"from_charge": "+2", "to_charge": "+1", "above_valence_edge_in_hse06_ev": 2.61, "below_conduction_edge_in_hse06_ev": 2.52}, {"from_charge": "+1", "to_charge": "+2", "above_valence_edge_in_hse06_ev": 0.36, "below_conduction_edge_in_hse06_ev": 4.78}, {"from_charge": "+1", "to_charge": "0", "above_valence_edge_in_hse06_ev": 4.12, "below_conduction_edge_in_hse06_ev": 1.01}, {"from_charge": "0", "to_charge": "−1", "above_valence_edge_in_hse06_ev": 3.79, "below_conduction_edge_in_hse06_ev": 1.35}, {"from_charge": "−1", "to_charge": "0", "above_valence_edge_in_hse06_ev": 1.71, "below_conduction_edge_in_hse06_ev": 3.43}, {"from_charge": "−1", "to_charge": "−2", "above_valence_edge_in_hse06_ev": 5.33, "below_conduction_edge_in_hse06_ev": -0.19, "notes_on_hse06": ["Here it lies within the conduction band."]}, {"from_charge": "−2", "to_charge": "−1", "above_valence_edge_in_hse06_ev": 1.67, "below_conduction_edge_in_hse06_ev": 3.46}], "u_by_charge_in_hse06_ev": {"+1": -0.19, "0": 1.44, "−1": 1.14}, "states_in_hse06": [{"charge": "+2", "unpaired_electrons": 0, "carriers": "on or beside the defect", "lowest_of_the_charges_tried_at_fermi_levels": "below 1.40 eV", "formation_energy_in_r2scan_ev": 7.04, "correction_included_in_hse06_ev": 1.02, "bonds_of_the_added_C": "N at 1.30, Si at 1.85, Si at 1.88 Å", "new_bonds_between_anions": ["N4–C110 at 1.30 Å"], "unpaired_electrons_tried_in_either_method": [0, 2], "starts": {"HSE06": 1, "r²SCAN": 10}, "largest_force_ev_per_angstrom": 0.013, "relaxed_positions_of_atoms_that_moved_over_0.15_angstrom": {"N4": [6.37, 5.13, 8.06], "N5": [3.67, 0.42, 9.0], "N18": [4.39, 6.93, 9.19], "N21": [1.57, 7.9, 9.54], "N28": [8.99, 4.94, 7.38], "N43": [4.24, 8.95, 7.78], "N44": [9.92, 7.28, 8.19], "O48": [2.49, 10.45, 6.67], "Si66": [5.41, 7.49, 7.89], "Si77": [-0.16, 8.12, 9.41], "Si90": [4.04, 8.41, 6.03], "Si94": [7.7, 3.87, 7.68], "Si97": [3.84, 10.65, 7.56], "Si102": [8.69, 6.22, 8.48], "Si109": [3.22, 8.21, 9.07], "C110": [6.84, 6.34, 8.15]}}, {"charge": "+1", "unpaired_electrons": 1, "carriers": "on or beside the defect", "formation_energy_in_r2scan_ev": 7.84, "correction_included_in_hse06_ev": 0.24, "bonds_of_the_added_C": "N at 1.43, Si at 1.78, Si at 1.80 Å", "new_bonds_between_anions": ["N4–C110 at 1.43 Å"], "atoms_with_most_spin": [{"atom": "C110", "spin": 0.67}, {"atom": "N4", "spin": 0.16, "from_the_added_atom_angstrom": 1.4, "bonds": "C at 1.43, Si at 1.77, Si at 1.78 Å"}], "other_minima": [{"uncorrected_energy_over_this_in_hse06_ev": 1.03, "unpaired_electrons": 3, "carriers": "some trapped elsewhere in the film"}], "unpaired_electrons_tried_in_either_method": [1, 3], "starts": {"HSE06": 2, "r²SCAN": 13}, "largest_force_ev_per_angstrom": 0.009, "relaxed_positions_of_atoms_that_moved_over_0.15_angstrom": {"N4": [6.34, 5.13, 7.99], "N5": [3.67, 0.43, 8.99], "N7": [5.42, 7.45, 6.08], "N18": [4.37, 6.92, 9.15], "N20": [4.62, 9.46, 4.8], "N21": [1.58, 7.91, 9.53], "N28": [8.98, 4.97, 7.4], "N43": [4.25, 8.95, 7.76], "N44": [9.92, 7.28, 8.2], "O48": [2.48, 10.46, 6.67], "Si66": [5.44, 7.44, 7.84], "Si77": [-0.16, 8.12, 9.41], "Si90": [4.02, 8.42, 6.02], "Si94": [7.63, 3.94, 7.68], "Si97": [3.84, 10.65, 7.55], "Si102": [8.63, 6.26, 8.5], "Si109": [3.23, 8.21, 9.05], "C110": [6.87, 6.45, 8.18]}}, {"charge": "0", "unpaired_electrons": 2, "carriers": "on or beside the defect", "lowest_of_the_charges_tried_at_fermi_levels": "above 1.40 eV and below 2.74 eV", "formation_energy_in_r2scan_ev": 8.26, "bonds_of_the_added_C": "Si at 1.79, Si at 1.80 Å", "atoms_with_most_spin": [{"atom": "C110", "spin": 1.65}], "unpaired_electrons_tried_in_either_method": [0, 2], "starts": {"HSE06": 1, "r²SCAN": 14}, "largest_force_ev_per_angstrom": 0.038, "relaxed_positions_of_atoms_that_moved_over_0.15_angstrom": {"N44": [10.25, 7.13, 8.2], "C110": [7.38, 7.53, 8.27]}}, {"charge": "−1", "unpaired_electrons": 1, "carriers": "on or beside the defect", "lowest_of_the_charges_tried_at_fermi_levels": "above 2.74 eV and below 3.88 eV", "formation_energy_in_r2scan_ev": 10.32, "correction_included_in_hse06_ev": 0.27, "bonds_of_the_added_C": "Si at 1.76, Si at 1.76 Å", "atoms_with_most_spin": [{"atom": "C110", "spin": 0.77}], "unpaired_electrons_tried_in_either_method": [1], "starts": {"HSE06": 1, "r²SCAN": 18}, "largest_force_ev_per_angstrom": 0.005, "relaxed_positions_of_atoms_that_moved_over_0.15_angstrom": {"C110": [7.38, 7.74, 8.43]}}, {"charge": "−2", "unpaired_electrons": 0, "lowest_of_the_charges_tried_at_fermi_levels": "above 3.88 eV", "formation_energy_in_r2scan_ev": 13.64, "correction_included_in_hse06_ev": 0.94, "bonds_of_the_added_C": "Si at 1.71, Si at 1.76, Si at 1.95 Å", "other_minima": [{"uncorrected_energy_over_this_in_hse06_ev": 0.33, "unpaired_electrons": 0}], "unpaired_electrons_tried_in_either_method": [0], "starts": {"HSE06": 2, "r²SCAN": 7}, "largest_force_ev_per_angstrom": 0.032, "relaxed_positions_of_atoms_that_moved_over_0.15_angstrom": {"N4": [6.26, 5.22, 7.82], "N5": [3.64, 0.49, 9.03], "N7": [5.55, 7.38, 5.96], "N12": [4.88, 2.94, 8.44], "N16": [0.01, 9.12, 6.71], "N18": [4.42, 6.67, 9.27], "N21": [1.82, 8.0, 9.62], "N23": [0.05, 6.26, 5.85], "N28": [9.04, 4.8, 7.55], "N29": [10.65, 7.78, 2.94], "N35": [9.24, 8.01, 5.0], "N44": [10.55, 6.86, 8.29], "O45": [8.85, 10.22, 6.74], "O48": [2.31, 10.51, 6.7], "O50": [6.08, 7.31, 3.39], "O54": [2.51, 5.05, 5.68], "Si66": [6.65, 6.74, 7.1], "Si76": [10.0, 7.49, 6.6], "Si84": [4.78, 4.79, 8.76], "Si87": [5.98, 8.42, 4.58], "Si89": [1.72, 6.44, 5.39], "Si91": [1.54, 9.21, 6.07], "Si102": [8.97, 6.29, 8.49], "C110": [8.2, 7.4, 7.35]}}]}